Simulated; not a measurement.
{"formula": "CuPtIrS4", "space_group": "Imma", "property": "Mössbauer parameters", "of": {"nucleus": "193Ir"}, "method": {"name": "r²SCAN", "program": "dft", "known_error": "These runs use's own PAW data, which differ from the ground state's."}, "notes": ["Spin–orbit coupling is left out, which can move the gradients at and beside Pt and Ir. In our tests it moved some heavy elements' by next to nothing, and Bi's in Bi₂Se₃ by over half.", "The remaining notes are on the crystal's structure and ground state.", "r²SCAN puts Cu's and Ag's filled d levels too high, so such a compound's gap is typically 0.6 to 1.1 eV too narrow, and can close."], "values": {"sites": {"Ir": {"isomer_shift_mm_per_s": -0.55, "quadrupole_splitting_mm_per_s": -1.93, "Vzz_1e21_V_per_m2": -12.4, "asymmetry": 0.2, "Vzz_axis": "at 48° to its shortest bond (to S)"}}}, "structure": {"cell": {"a": 7.013, "b": 7.018, "c": 9.905}, "sites": [["Cu", "4e", 0, 0.25, 0.6224], ["Pt", "4c", 0.25, 0.25, 0.25], ["Ir", "4a", 0, 0, 0], ["S", "8h", 0, 0.0183, 0.2387], ["S", "8i", 0.2273, 0.25, 0.0086]], "relaxed_in": "r²SCAN", "starting_structure": "a calculated one from the Alexandria database"}, "ground_state": {"method": "r²SCAN", "program": "dft", "energy_above_hull_meV_per_atom": 0, "magnetic_order": "none"}, "notes_on_the_results": {"notes": ["The parameters are for atoms at rest. Velocities are for the γ ray of 73 keV. The splitting has the sign of eQVzz, for the ground level's tabulated quadrupole moment Q of +751 mb (Stone, IAEA, INDC(NDS)-0833, 2021).", "By Löwdin's projections in the DFT code, Ir's d orbitals hold 7.84 electrons, and dxy + dx²−y² − (dxz + dyz)/2 − dz² is −0.05, with z along the axis of Vzz. These counts move charge from anions to cations, so they compare only between sites with like neighbours, and to about 0.03 electron. A positive imbalance makes Vzz more positive, but uneven p orbitals, which aren't counted, often outweigh it.", "The isomer shift is against Ir metal, from the density at the nucleus by a straight line that is fitted to the measured shifts of 7 sites. So few sites make the known error itself unsure, and five of them are complex ions, which we calculated in salts of our own choice."]}, "run_times": {"this_property": ["r²SCAN single point with electric field gradients (14 atoms, 180 k-points): 38 s on 4 vCPUs (Intel Xeon).", "r²SCAN single point (14 atoms, 180 k-points): 25 s on 4 vCPUs (AMD EPYC).", "Together these used 4.2 vCPU-minutes."]}}